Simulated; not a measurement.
{"material": "amorphous SiO₂/largely crystalline HfO₂ with an oxide layer of 75% Li and 25% Th", "family": "dipole layers between amorphous silica and largely crystalline hafnia", "design": {"dopant": "Th", "codopant": "Li", "share": 75}, "added_cations_1e14_per_cm2": {"Li": 5.44, "Th": 1.81}, "method": "Learned potentials made this structure. NEP89 quenched the two films, and PET-MAD relaxed them, and then, with every mass set to 25 u, melted the middle of the stack at 5000 K, held it at 3200 K for 4.5 ps, cooled it to 1400 K in 9 ps and then to 100 K, and relaxed it. r²SCAN at 500 eV (PAW, Γ point, dipole correction) then relaxed it for up to 12 steps, towards 0.12 eV/Å. Atoms tagged 0 stayed where the potentials put them, and those tagged 2 moved as one body. The undoped stacks' and crystalline oxides' values were calculated beforehand in the DFT code, with the same PAW files. A threshold shift is the vacuum step of a blank, which is the same stack with a layer of HfO₂, less this stack's.", "check_against_measurements": "This method missed its check: for six elements, differences between mean shifts were 0.32 V off, where 0.25 was allowed and predicting no change gives 0.44. That supports a large change's direction, and not its size. The other quantities are unchecked. No measured shift was compared for Li. No measured shift was compared for Th.", "limits": "There is no silicon channel, gate metal or fixed charge, and the layer was put at the interface by hand. The potentials have no explicit long-range electrostatics. PET-MAD's energies favour large dipoles more than r²SCAN's do, so it probably exaggerates differences between layers. The slab's free faces can set its gap. The melt's height is fixed by an assumed volume for each oxide, which the added thickness mostly repeats.", "note": "This is one small glass. Its step scatters from glass to glass by 0.6 to 1.2 V, depending on the layer, so only the mean of many is a prediction. A state's shares are as the DFT code divides it among the atoms, and another division would give other shares.", "zero_of_the_shifts": "The blank only adds HfO₂ to HfO₂, which should shift nothing, yet its vacuum step lies 0.26 ± 0.05 V from that of the stack with no layer, for an unknown cause. So the zero of these shifts is unsure by about that much, and those from the blank were mostly more negative than the measured ones.", "threshold_shift_of_all_cells_V": {"mean": -0.895, "standard_error": 0.072, "cells": 128, "mean_from_the_stack_with_no_layer": -0.631}, "r2SCAN": {"vacuum_step_hafnia_less_silica_eV": -0.213, "slab_gap_eV": 4.355, "highest_filled_state_shares": {"O": 0.95, "Si": 0.0, "Hf": 0.05, "Th": 0.0, "Li": 0.0}, "lowest_empty_state_shares": {"O": 0.6, "Si": 0.15, "Hf": 0.05, "Th": 0.18, "Li": 0.03}, "threshold_shift_V": -1.202, "largest_force_left_eV_per_angstrom": 0.118, "dopants": {"Li": {"effective_coordination_number": 2.83, "oxygen_bond_angstrom": 1.95, "share_of_its_oxygens_on_Si": 0.71, "share_of_its_oxygens_on_Hf": 0.57}, "Th": {"effective_coordination_number": 5.63, "oxygen_bond_angstrom": 2.33, "share_of_its_oxygens_on_Si": 0.91, "share_of_its_oxygens_on_Hf": 0.09}}, "Si_O_Si_bridges": 39, "oxygens_on_one_Si": 18, "O_O_bonds": 0}, "structure_from_the_learned_potentials": {"cell_angstrom": [10.5, 10.5, 28.0], "elements": "O O O O O Si Si O Si Si Si O Si Si O O O Si O Si Si O O Si Si Si O O O O O Si O O O O O O O O Si O O O Si O O O O O O O O Si O O O Si Si O Si Si Si O Si O Si O O O O O Hf O O O Hf O Hf O O O O O O O Hf O O O Hf Hf O O O O Hf O O O O O O Hf Hf O Hf O Hf O O Hf O O Hf Hf O O Hf O Hf O Hf O Hf O Hf O O Hf O Hf O O Hf O O O O O O O Hf Hf O O Th O O Li Th O Li Li O O Li Li Li", "tags": "101011000000111100101101001100010011001110100001010111001011010010110110211222221212112212212221212111111112222111222112211211122212121221211211111111111111111", "positions_angstrom": [[9.216, 4.842, 10.253], [6.463, 9.793, 5.287], [8.76, 7.5, 10.608], [7.145, 3.904, 5.668], [3.597, 2.77, 16.829], [9.389, 0.837, 9.076], [5.062, 9.721, 6.125], [4.737, 3.018, 6.211], [2.286, 0.317, 6.205], [1.471, 7.931, 7.474], [6.609, 5.971, 8.56], [3.157, 4.156, 7.941], [0.842, 3.664, 14.351], [8.281, 6.019, 10.898], [1.411, 7.98, 9.126], [0.26, 5.165, 14.618], [5.326, 6.929, 8.186], [5.747, 4.28, 6.403], [0.65, 3.202, 12.798], [3.699, 2.698, 7.401], [1.965, 7.222, 10.48], [5.121, 2.929, 10.984], [3.79, 0.089, 5.569], [3.242, 3.991, 15.809], [8.681, 3.822, 6.236], [6.807, 9.943, 8.554], [10.194, 10.374, 10.055], [3.918, 10.379, 16.647], [4.597, 8.189, 6.015], [6.177, 4.528, 7.954], [0.676, 4.201, 8.58], [3.955, 2.211, 10.182], [8.748, 3.639, 7.856], [8.982, 10.395, 5.348], [2.502, 5.76, 9.964], [6.803, 5.782, 10.143], [1.889, 9.407, 6.916], [8.011, 6.479, 7.84], [9.775, 2.315, 9.79], [7.727, 0.733, 9.086], [2.167, 4.409, 9.177], [4.516, 2.015, 8.62], [3.988, 9.402, 18.971], [9.978, 0.842, 7.564], [9.97, 1.032, 5.948], [5.452, 10.163, 7.664], [8.366, 7.775, 5.525], [2.164, 4.795, 16.761], [2.732, 6.909, 7.221], [3.187, 7.919, 11.292], [0.962, 0.732, 5.341], [9.181, 8.055, 13.932], [3.18, 0.969, 10.805], [3.214, 9.124, 12.445], [9.45, 2.54, 5.589], [2.49, 1.681, 7.078], [4.737, 9.719, 12.121], [7.912, 9.303, 5.866], [6.15, 9.097, 11.604], [6.309, 9.186, 9.931], [9.066, 6.73, 6.58], [6.575, 6.229, 13.154], [4.341, 6.862, 6.876], [4.889, 5.607, 5.971], [8.034, 0.734, 13.074], [9.337, 5.275, 5.898], [9.706, 3.82, 9.129], [7.976, 0.119, 14.55], [0.046, 7.358, 6.91], [2.521, 3.189, 10.193], [8.065, 5.759, 12.486], [7.828, 9.237, 7.5], [9.665, 9.394, 21.173], [1.719, 5.951, 18.863], [4.55, 4.897, 15.684], [0.278, 0.644, 20.894], [6.997, 7.644, 22.264], [5.845, 2.394, 22.703], [4.406, 2.392, 21.184], [3.037, 9.386, 22.646], [9.439, 9.428, 19.087], [0.593, 5.894, 22.709], [9.624, 0.668, 12.586], [5.846, 5.897, 22.703], [1.581, 2.503, 18.657], [9.066, 2.342, 18.894], [6.997, 4.145, 22.269], [3.036, 5.889, 22.657], [6.836, 9.226, 19.066], [0.279, 4.142, 20.897], [9.662, 2.394, 21.176], [3.258, 7.378, 18.536], [3.0, 0.642, 20.698], [5.526, 4.142, 20.887], [3.037, 2.384, 22.662], [4.847, 7.508, 17.145], [9.664, 5.894, 21.172], [0.496, 9.691, 15.056], [0.594, 2.391, 22.713], [0.4, 2.524, 15.403], [4.236, 2.475, 19.115], [5.518, 5.12, 12.802], [9.672, 7.492, 16.835], [3.121, 0.904, 18.323], [0.452, 5.982, 17.304], [7.146, 6.179, 18.228], [9.099, 9.301, 15.561], [5.527, 7.64, 20.878], [4.408, 5.89, 21.183], [3.003, 7.63, 20.698], [8.284, 2.398, 22.641], [8.336, 7.798, 18.494], [6.907, 6.34, 14.764], [4.261, 5.679, 18.989], [1.745, 7.639, 22.282], [1.744, 4.139, 22.289], [8.253, 4.144, 20.684], [6.833, 4.005, 17.152], [6.037, 5.858, 16.528], [8.253, 0.648, 20.684], [6.994, 0.645, 22.267], [9.541, 6.017, 19.01], [2.252, 9.39, 15.801], [8.284, 9.395, 22.634], [2.897, 4.065, 18.636], [3.142, 8.82, 14.044], [8.065, 0.451, 18.618], [3.001, 4.132, 20.705], [0.594, 9.392, 22.71], [4.41, 9.39, 21.175], [9.251, 0.526, 16.967], [1.746, 0.64, 22.285], [2.001, 7.772, 16.968], [0.281, 7.645, 20.888], [8.29, 4.351, 18.472], [5.846, 9.394, 22.696], [8.285, 5.898, 22.636], [1.504, 0.399, 17.265], [8.255, 7.642, 20.681], [7.428, 8.713, 16.713], [6.345, 0.852, 17.674], [5.524, 0.644, 20.882], [0.101, 1.998, 17.268], [5.64, 9.447, 17.454], [2.521, 3.7, 14.402], [1.74, 9.881, 12.203], [9.874, 8.814, 12.04], [7.468, 9.969, 12.061], [6.284, 7.642, 12.327], [9.066, 6.188, 14.413], [1.062, 1.451, 11.526], [7.249, 2.043, 12.683], [5.835, 3.26, 12.871], [5.16, 4.837, 11.076], [9.914, 4.2, 17.285], [0.823, 7.03, 11.604], [1.074, 5.9, 13.078], [5.584, 2.556, 17.328], [6.773, 2.026, 10.901]]}, "structure_after_r2SCAN": {"cell_angstrom": [10.5, 10.5, 28.0], "elements": "O O O O O Si Si O Si Si Si O Si Si O O O Si O Si Si O O Si Si Si O O O O O Si O O O O O O O O Si O O O Si O O O O O O O O Si O O O Si Si O Si Si Si O Si O Si O O O O O Hf O O O Hf O Hf O O O O O O O Hf O O O Hf Hf O O O O Hf O O O O O O Hf Hf O Hf O Hf O O Hf O O Hf Hf O O Hf O Hf O Hf O Hf O Hf O O Hf O Hf O O Hf O O O O O O O Hf Hf O O Th O O Li Th O Li Li O O Li Li Li", "tags": "101011000000111100101101001100010011001110100001010111001011010010110110211222221212112212212221212111111112222111222112211211122212121221211211111111111111111", "positions_angstrom": [[9.206, 4.78, 10.236], [6.463, 9.793, 5.287], [8.901, 7.424, 10.516], [7.145, 3.904, 5.668], [3.728, 2.527, 16.342], [9.397, 0.825, 9.068], [5.062, 9.721, 6.125], [4.737, 3.018, 6.211], [2.286, 0.317, 6.205], [1.471, 7.931, 7.474], [6.609, 5.971, 8.56], [3.157, 4.156, 7.941], [1.06, 3.828, 14.006], [8.328, 5.994, 10.858], [1.391, 7.962, 9.116], [0.618, 5.343, 14.484], [5.326, 6.929, 8.186], [5.747, 4.28, 6.403], [0.675, 3.422, 12.487], [3.699, 2.698, 7.401], [2.079, 7.21, 10.408], [5.209, 3.095, 10.88], [3.79, 0.089, 5.569], [3.468, 3.82, 15.393], [8.681, 3.822, 6.236], [6.807, 9.943, 8.554], [10.247, 10.34, 9.973], [4.133, 10.254, 16.187], [4.597, 8.189, 6.015], [6.177, 4.528, 7.954], [0.676, 4.201, 8.58], [4.034, 2.29, 10.19], [8.748, 3.639, 7.856], [8.982, 10.395, 5.348], [2.563, 5.745, 9.904], [6.829, 5.81, 10.134], [1.889, 9.407, 6.916], [8.011, 6.479, 7.84], [9.791, 2.288, 9.77], [7.733, 0.736, 9.072], [2.168, 4.393, 9.166], [4.516, 2.015, 8.62], [4.229, 9.348, 18.539], [9.978, 0.842, 7.564], [9.97, 1.032, 5.948], [5.452, 10.163, 7.664], [8.366, 7.775, 5.525], [2.432, 4.673, 16.344], [2.732, 6.909, 7.221], [3.398, 7.963, 10.976], [0.962, 0.732, 5.341], [9.184, 8.05, 13.639], [3.36, 1.067, 10.932], [3.338, 9.059, 12.218], [9.45, 2.54, 5.589], [2.49, 1.681, 7.078], [4.853, 9.706, 12.091], [7.912, 9.303, 5.866], [6.265, 9.096, 11.552], [6.347, 9.123, 9.882], [9.066, 6.73, 6.58], [6.662, 6.242, 13.102], [4.341, 6.862, 6.876], [4.889, 5.607, 5.971], [8.124, 0.759, 12.9], [9.337, 5.275, 5.898], [9.716, 3.787, 9.12], [8.035, 0.104, 14.354], [0.046, 7.358, 6.91], [2.545, 3.173, 10.157], [8.121, 5.712, 12.436], [7.828, 9.237, 7.5], [9.972, 9.332, 20.724], [2.003, 5.847, 18.42], [4.833, 4.636, 15.382], [0.585, 0.583, 20.445], [7.303, 7.582, 21.815], [6.152, 2.332, 22.254], [4.713, 2.33, 20.735], [3.344, 9.324, 22.197], [9.713, 9.36, 18.631], [0.9, 5.833, 22.26], [9.733, 0.708, 12.47], [6.153, 5.836, 22.254], [1.822, 2.432, 18.241], [9.361, 2.273, 18.484], [7.304, 4.083, 21.82], [3.343, 5.827, 22.208], [7.08, 9.169, 18.683], [0.585, 4.081, 20.448], [9.969, 2.333, 20.727], [3.482, 7.299, 18.115], [3.307, 0.581, 20.249], [5.832, 4.08, 20.438], [3.344, 2.323, 22.213], [5.037, 7.466, 16.747], [9.971, 5.833, 20.723], [0.677, 9.569, 14.604], [0.9, 2.33, 22.264], [0.668, 2.583, 14.982], [4.502, 2.42, 18.644], [5.548, 5.201, 12.729], [9.897, 7.416, 16.391], [3.368, 0.852, 17.853], [0.695, 5.905, 16.83], [7.405, 6.098, 17.934], [9.276, 9.275, 15.235], [5.834, 7.579, 20.429], [4.715, 5.829, 20.734], [3.31, 7.568, 20.249], [8.591, 2.336, 22.192], [8.601, 7.724, 18.087], [7.039, 6.313, 14.688], [4.569, 5.59, 18.458], [2.052, 7.578, 21.834], [2.05, 4.077, 21.84], [8.56, 4.082, 20.235], [7.048, 3.882, 16.903], [6.143, 5.718, 16.39], [8.56, 0.587, 20.235], [7.301, 0.583, 21.818], [9.839, 5.958, 18.568], [2.403, 9.32, 15.462], [8.591, 9.333, 22.185], [3.138, 3.983, 18.212], [3.154, 8.437, 13.72], [8.315, 0.38, 18.19], [3.308, 4.07, 20.256], [0.901, 9.33, 22.261], [4.717, 9.329, 20.726], [9.508, 0.514, 16.55], [2.052, 0.578, 21.836], [2.182, 7.691, 16.572], [0.588, 7.583, 20.44], [8.566, 4.277, 18.089], [6.152, 9.332, 22.248], [8.592, 5.836, 22.187], [1.723, 0.336, 16.823], [8.562, 7.58, 20.233], [7.678, 8.676, 16.383], [6.574, 0.778, 17.27], [5.83, 0.582, 20.433], [0.342, 1.992, 16.845], [5.871, 9.39, 17.065], [2.742, 3.724, 13.95], [1.906, 9.867, 12.024], [10.05, 8.816, 11.846], [7.578, 10.009, 11.882], [6.424, 7.669, 12.291], [9.22, 6.224, 14.182], [1.163, 1.505, 11.528], [7.352, 2.079, 12.508], [5.943, 3.339, 12.754], [5.109, 4.983, 11.029], [10.147, 4.12, 16.854], [1.084, 7.082, 11.658], [1.763, 6.632, 13.454], [5.821, 2.452, 16.916], [6.87, 2.194, 10.745]]}, "run_times": ["melt and quench of 2 cells with the learned potential PET-MAD, 64 runs (159 atoms): 2,558 to 6,768 s each on 4 vCPUs (AMD EPYC, Intel Xeon).", "r²SCAN relaxation, 128 runs (159 atoms): 116 to 1,027 s each on 16 vCPUs (AMD EPYC, Intel Xeon).", "HSE06 single point, 4 runs (159 atoms): 545 to 753 s each on 16 vCPUs (Intel Xeon)."]}